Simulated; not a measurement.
{"formula": "Sr2ZnRhO6", "space_group": "I4/m", "property": "Bader charges", "method": {"name": "r²SCAN, with Bader's analysis of the density", "program": "our DFT code", "known_error": "In our tests on over 100 crystals, our DFT code's and VASP's mean charges of an element differed by 0.01 e in the median, and by about 0.3 e at most, in perchlorates, where our DFT code's match a calculation with all the electrons."}, "notes": ["A Bader charge is not an oxidation state: in a salt it's usually smaller, and in an alloy it also counts how the atoms share the space.", "Our own script averages the atoms' charges, and gives any maximum of the density on a bond between two like atoms of a non-metal or metalloid to those atoms.", "The remaining notes are on the crystal's structure and ground state.", "r²SCAN can choose the wrong magnetic order, or give one to a crystal that really has none."], "caution": "The crystal's structure or ground state is in some doubt; see the notes after the results.", "structure": {"cell": {"a": 5.521, "c": 8.014}, "sites": [["Sr", "4d", 0, 0.5, 0.25], ["Zn", "2a", 0, 0, 0], ["Rh", "2b", 0, 0, 0.5], ["O", "4e", 0, 0, 0.2591], ["O", "8h", 0.2153, 0.2998, 0]], "relaxed_in": "r²SCAN", "starting_structure": "a calculated one from the Open Quantum Materials Database"}, "values": {"mean_charges_e": {"Sr": 1.64, "Zn": 1.44, "Rh": 1.97, "O": -1.11}, "mean_basin_volumes_Å3": {"Sr": 15.7, "Zn": 8.0, "Rh": 9.4, "O": 12.2}}, "ground_state": {"method": "r²SCAN", "program": "our DFT code", "energy_above_hull_meV_per_atom": 0, "magnetic_order": "antiferromagnetic"}, "notes_on_the_results": {"notes": ["The remaining notes are on the crystal's structure and ground state.", "Without a U, the gap in r²SCAN of a compound with moments on an open d shell can be several times too narrow.", "The ground state leaves out spin–orbit coupling, which is strong on Rh, and can change or remove the moments, and with them the order and any gap."]}, "run_times": {"this_property": ["Our DFT code, r²SCAN single point with Bader charges (20 atoms, 150 k-points, spin-polarised): 25 s on 16 vCPUs (Intel Xeon)."]}}